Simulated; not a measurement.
{"formula": "KSb(PO4)2", "space_group": "R-3", "property": "Seebeck coefficient against doping and temperature", "of": {"carriers": "electrons"}, "method": {"name": "Boltzmann equation at a constant relaxation time, on HSE06's bands with spin–orbit coupling, as our own script fitted them to its levels and r²SCAN's", "program": "The DFT code and BoltzTraP2 26.3.1", "known_error": "In our only tests with gaps over 1 eV in r²SCAN, on three oxides and TiCoSb, whose gaps reach 2.2 eV, it fell short of all 14 measured coefficients, typically by a third. Our checks add no k-points between the lines that a note describes, so a value can occasionally be off by several times what they show, above all where many bands cross near an edge, as in a supercell."}, "notes": ["Each mass is that of one parabolic band with as many electrons and the same conductivity or Seebeck coefficient.", "The values without an axis are for grains of all orientations side by side.", "While one sign of carrier conducts, the coefficient depends on how the relaxation time changes with energy, and not on its length. The second set of values has scattering in proportion to the density of states, which in doped crystals missed measurements by more, nearly always falling short, and sometimes had the wrong sign.", "The highest power factor is sought among the dopings of 10¹⁷ to 10²¹ per cm³ that give the coefficient the carriers' own sign, and leave the Fermi level within 0.5 eV of the gap.", "Doping only moves the Fermi level in the static crystal's bands, which is crude at 10²¹ per cm³. Phonon drag and polarons are left out, and whether the crystal can be so doped or so heated isn't calculated.", "The remaining notes are on the crystal's structure and ground state.", "The gap in r²SCAN is typically 20 to 30% too narrow, by our tests."], "values": {"net_doping_per_cm3": [1e+18, 1e+19, 1e+20, 1e+21], "seebeck_coefficient_microvolt_per_K": {"300 K": [-486, -291, -120, -25], "600 K": [-580, -383, -195, -48], "900 K": [-633, -435, -241, -69]}, "seebeck_coefficient_with_scattering_by_density_of_states_microvolt_per_K": {"300 K": [-432, -238, -72, -2], "600 K": [-518, -321, -134, -3], "900 K": [-572, -374, -181, -18]}, "seebeck_coefficient_by_axis_microvolt_per_K": {"a": {"300 K": [-489, -294, -125, -30], "600 K": [-588, -391, -204, -54], "900 K": [-642, -444, -250, -76]}, "c": {"300 K": [-477, -281, -105, 32], "600 K": [-550, -352, -158, 27], "900 K": [-589, -391, -194, 0]}}, "conductivity_over_relaxation_time_1e18_per_ohm_m_s": {"300 K": [0.028, 0.28, 2.5, 14], "600 K": [0.023, 0.23, 2.1, 12], "900 K": [0.018, 0.18, 1.7, 10]}, "conductivity_over_relaxation_time_by_axis_1e18_per_ohm_m_s": {"a": {"300 K": [0.032, 0.32, 3.0, 19], "600 K": [0.027, 0.27, 2.6, 17], "900 K": [0.022, 0.22, 2.1, 14]}, "c": {"300 K": [0.02, 0.19, 1.7, 3.3], "600 K": [0.014, 0.14, 1.2, 3.1], "900 K": [0.0091, 0.09, 0.8, 2.8]}}, "fermi_level_above_the_conduction_band_bottom_eV": {"300 K": [-0.08, -0.02, 0.07, 0.27], "600 K": [-0.22, -0.1, 0.03, 0.26], "900 K": [-0.4, -0.22, -0.03, 0.22]}, "conductivity_mass_in_electron_masses": {"300 K": [1.0, 1.0, 1.1, 2.0], "600 K": [1.2, 1.2, 1.3, 2.3], "900 K": [1.6, 1.6, 1.7, 2.8]}, "seebeck_mass_in_electron_masses": {"300 K": [0.95, 0.95, 0.98, 0.84], "600 K": [0.98, 0.98, 0.99, 0.8], "900 K": [0.98, 0.98, 0.98, 0.79]}, "highest_power_factor_over_relaxation_time_1e10_W_per_m_K2_s": {"300 K": 3.7, "600 K": 8.4, "900 K": 11}, "doping_at_that_power_factor_per_cm3": {"300 K": 7e+19, "600 K": 2e+20, "900 K": 2e+20}, "seebeck_coefficient_at_that_power_factor_microvolt_per_K": {"300 K": -142, "600 K": -161, "900 K": -178}, "gap_of_these_bands_eV": 5.22}, "structure": {"cell": {"a": 4.784, "c": 25.423}, "sites": [["K", "3a", 0, 0, 0], ["Sb", "3b", 0, 0, 0.5], ["P", "6c", 0, 0, 0.2355], ["O", "6c", 0, 0, 0.2936], ["O", "18f", 0.017, 0.3787, 0.8792]], "relaxed_in": "r²SCAN", "starting_structure": "a calculated one from the Materials Project"}, "ground_state": {"method": "r²SCAN", "program": "dft", "energy_above_hull_meV_per_atom": 0, "magnetic_order": "none"}, "notes_on_the_results": {"notes": ["The bands are r²SCAN's, corrected by a fit to HSE06's own levels at 44 k-points. Near the edges the fit misses a point that is left out of it by about 2 meV, on average.", "The bands have a gap of 5.22 eV, against a gap of 4.07 eV in r²SCAN with spin–orbit coupling.", "Within 0.3 eV of their bottom, the conduction bands have minima at Γ (one valley).", "The sums count the calculated bands' states within 1.2 eV of the band edges, with BoltzTraP2's limit on the Fermi function's argument (fd._FD_XMAX) set to 60. For the second set, our script finds the mean squared velocity at each energy in bins of 0.005 meV, on up to eight randomly shifted k-meshes.", "BoltzTraP2 interpolated the bands from 258 k-points that symmetry leaves distinct, and misses further points near the edges by about 1 meV. The crystal's lattice planes lie up to 8.5 Å apart, so each k-point near a band edge was put on a line of 16 across the zone, at right angles to those planes. As a check, the sums were repeated with lines of half as many, and with a Fourier series that is smoother from one line to the next, each time with other random shifts. That changes the given tables of Seebeck coefficients and conductivities by 1% or less, with a coefficient's size taken as at least 86 μV/K and at most 500."]}, "run_times": {"this_property": ["r²SCAN+SOC single point with band energies, 4 runs (12 atoms, 64 k-points): from 6 s (bands at 8 k-points) to 21 s (bands at 64 k-points) on 16 vCPUs (Intel Xeon), summing to 55 s.", "Gaussian-process model of a hybrid's correction to the bands, 3 runs: 1 s each on 4 vCPUs (AMD EPYC), summing to 3 s.", "HSE06+SOC single point with band energies, 2 runs (12 atoms, 32 k-points, light settings): 2.4 min (bands at 16 k-points) and 2.9 min (bands at 20 k-points) on 16 vCPUs (Intel Xeon).", "r²SCAN+SOC single point with band energies (12 atoms, 64 k-points, bands at 178 k-points): 1.9 min on 16 vCPUs (Intel Xeon).", "BoltzTraP2, band interpolation and Boltzmann transport, 3 runs (12 atoms, 7 bands): from 19 s (130 irreducible k-points) to 22 s (258 irreducible k-points) on 4 vCPUs (AMD EPYC), summing to 62 s.", "BoltzTraP2, band interpolation and search for valleys (12 atoms, 7 bands, 86 irreducible k-points): 4 s on 4 vCPUs (AMD EPYC).", "Together these used 2.2 vCPU-hours."]}}